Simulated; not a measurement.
{"formula": "Co3PdSb12", "space_group": "R-3", "property": "plasma frequency and Fermi velocity", "method": {"name": "r²SCAN", "program": "The DFT code and BoltzTraP2 26.3.1", "known_error": "In our tests on 28 metals, its plasma frequencies missed the measured ones by 13% in the median and were mostly too high, most of all in the magnets Fe and FeSn, at 1.7 and 2.6 times the measured."}, "notes": ["BoltzTraP2 interpolated the bands from 239 irreducible k-points. The sums over the Fermi surface are at 300 K, without spin–orbit coupling. The plasma frequency is Drude's, unscreened. All electrons are taken to have one mean free path λ, which isn't calculated. Correlations that make electrons heavier are left out.", "These are the figures of the magnetic order that is given, and can change much with that order.", "The remaining notes are on the crystal's structure and ground state.", "r²SCAN puts the magnetic metals Cr, Fe and Co too low in energy beside many of their compounds, so one that has been made can seem unstable, most of all where that element is among its competing phases."], "caution": "The crystal's structure or ground state is in some doubt; see the notes after the results.", "structure": {"cell": {"a": 12.997, "c": 7.905}, "sites": [["Co", "9d", 0.5, 0, 0.5], ["Pd", "3b", 0, 0, 0.5], ["Sb", "18f", 0.0067, 0.1783, 0.3246], ["Sb", "18f", 0.0577, 0.7832, 0.116]], "relaxed_in": "r²SCAN", "starting_structure": "a calculated one, made by putting other elements into a structure from the Materials Project or the Crystallography Open Database and relaxing it with the learned potential PET-OMat"}, "values": {"plasma_frequency_eV": 1.75, "rms_fermi_velocity_1e5_m_per_s": 3.23, "resistivity_times_mean_free_path_1e-16_ohm_m2": 55.9, "lowest_plasma_frequency_eV": 1.7, "highest_plasma_frequency_eV": 1.78, "resistivity_times_mean_free_path_along_best_axis_1e-16_ohm_m2": 54.0, "resistivity_times_mean_free_path_along_worst_axis_1e-16_ohm_m2": 60.0, "spin_polarisation_of_current_percent": 73}, "ground_state": {"method": "r²SCAN", "program": "dft", "energy_above_hull_meV_per_atom": 15, "magnetic_order": "ferromagnetic"}, "notes_on_the_results": {"notes": ["The plasma frequency is 1.78 eV in the ab plane and 1.70 along c, with a root mean square of 1.75.", "The resistivity times λ is 54.0 × 10⁻¹⁶ Ω m² in the ab plane and 60.0 along c, with a harmonic mean of 55.9.", "The mean plasma frequency is 1.63 eV for the majority spin and 0.64 eV for the minority spin, which add in squares. In these sums the two spins have 0.20 and 0.07 states per eV and atom, with root-mean-square velocities of 3.52 and 2.28 × 10⁵ m/s. With one relaxation time, the current's spin polarisation is 73%, in favour of the majority spin.", "The remaining notes are on the crystal's structure and ground state.", "DFT often gives a metal weak moments that the real one lacks, so this one's may not be real."]}, "run_times": {"this_property": ["r²SCAN single point with band energies, 5 runs (16 atoms, 256 k-points, spin-polarised): from 57 s (bands at 40 k-points) to 2.9 min (bands at 320 k-points) on 16 vCPUs (AMD EPYC), summing to 8.7 min.", "BoltzTraP2, band interpolation and Boltzmann transport, 3 runs (16 atoms, 14 bands): from 4 s (40 irreducible k-points) to 5 s (239 irreducible k-points) on 4 vCPUs (AMD EPYC), summing to 13 s.", "Together these used 2.3 vCPU-hours."]}}